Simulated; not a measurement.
{"material": "amorphous Ca₀.₆Al₀.₄O₁.₂ on monolayer MoTe₂", "family": "amorphous insulators on monolayer channels", "design": {"channel": "MoTe2", "host": "Ca", "guest": "Al", "share": 0.4, "nitrogen": 0}, "what": "one periodic stack of amorphous Ca₀.₆Al₀.₄O₁.₂ and monolayer MoTe₂, with two interfaces", "formula": "Al30Ca45Mo12H8O94Te24", "method": "A stack is periodic, with one perfect trigonal prismatic sheet of 12 formula units between the two faces of a film of the insulator. The film was melted and quenched alone by the learned potential PET-MAD, with every mass set to 25 u, and four hydrogens on each face, which extra anions balance (two H₂O in an oxide). Restraints kept it within 21 Å, the anions apart, and each hydrogen on an anion near its face. That potential, with D3's dispersion, laid the sheet on the film and set the stack's height. Then r²SCAN+rVV10 relaxed its atoms for up to about eight steps at Γ, and r²SCAN at one other k-point lined up the sheet and the film's middle by the potentials at their atoms. The insulator's edges are medians over 6 cells of the glass alone, which PET-MAD quenched and r²SCAN relaxed. They are from PBE0 with 1/ε∞ of exact exchange, in one snapshot of PET-MAD's zero-point and 300 K vibrations. The sheet is cut from the 2H crystal, as r²SCAN+rVV10 relaxes that. Its edges are the free sheet's in HSE06, each moved as spin–orbit coupling moves r²SCAN's. The code is our DFT code, but for the crystal, the spin–orbit shifts and the glass's ε∞, which are VASP's.", "check_against_measurements": {"summary": "This method failed its check, against 20 barriers for holes by photoemission on MoS₂ and WS₂ of one or more layers. A change of insulator was 1.31 eV off (root mean square), where 0.5 was allowed and predicting no change gives 1.28. The values were 1.0 eV off, and the worst, one each of TiO₂ and ZnO, 2.5 eV. Three changes of channel on silica were 0.95 eV off, against 0.57. Six conduction edges by internal photoemission were from 0.4 eV too low to 1.4 eV too high. These figures are from before hydrogen was tethered to the anions in the melt. The channel's gap, which the barrier for electrons subtracts, is unchecked, as are the density, the permittivity and the bonds.", "properties": {}}, "caveats": ["The barriers rest on the dipoles of the film's faces, which the potential and the assumed amount of hydrogen set, and the standard errors leave that out. The potential feels no long-range field, and nothing keeps a film unpolarised. So a stack's barriers are for the film's middle, between faces whose own can differ by 2 eV. An insulator that is grown on a sheet may meet it quite differently, and its screening of the sheet's gap isn't included.", "A stack has a gap if r²SCAN gives it over 0.3 eV at its one k-point. The others are averaged in, and the mean is unsound if they are the majority.", "By our own rule, a cell is partly crystallised if its cations' strongest Bragg peak is over half a perfect crystal's. Glassy ones have 0.15 to 0.4 of it, and some lie between.", "The hybrid's gaps of these glasses can miss those of real films by about 2 eV either way. Silica's is 9.9 eV against a measured 8.9 (Afanas'ev and Stesmans, 2000).", "The quick quench leaves defects in some films, such as molecules of water, or silicon with under four anions."], "this_stack": {"electron_barrier_ev": 2.691, "hole_barrier_ev": 1.928, "r2scan_gap_at_one_k_point_ev": 1.424}, "mean_of_all_stacks": {"electron_barrier_ev": 2.699, "hole_barrier_ev": 1.922, "percent_with_a_gap": 100.0}, "partly_crystallised": false, "strongest_bragg_peak_of_the_cations": 0.134, "closest_pair_across_without_hydrogen": {"atoms": "Te–O", "angstrom": 3.1}, "hydrogens_on_no_anion": 0, "oxygens_with_two_or_more_hydrogens": 0, "quench_ps": 15.3, "structure_from_learned_potential": {"lattice_angstrom": [[12.271, 0.0, 0.0], [-6.135, 10.627, 0.0], [0.0, 0.0, 27.426]], "sites_fractional": [["Mo", 0.1553, 0.6397, 0.0693], ["Te", 0.8217, 0.3061, 0.0035], ["Te", 0.8231, 0.3052, 0.1343], ["Mo", 0.322, 0.9716, 0.069], ["Te", 0.9893, 0.6396, 0.0034], ["Te", 0.9894, 0.6389, 0.1353], ["Mo", 0.1549, 0.1366, 0.0692], ["Te", 0.8224, 0.8041, 0.0035], ["Te", 0.8199, 0.8042, 0.1348], ["Mo", 0.3211, 0.4715, 0.0683], ["Te", 0.987, 0.1366, 0.0048], ["Te", 0.9876, 0.1384, 0.1339], ["Mo", 0.4879, 0.8051, 0.0681], ["Te", 0.155, 0.4737, 0.0036], ["Te", 0.155, 0.4717, 0.1342], ["Mo", 0.4911, 0.3054, 0.0692], ["Te", 0.1546, 0.9703, 0.0038], ["Te", 0.156, 0.9719, 0.1347], ["Mo", 0.6553, 0.6386, 0.0684], ["Te", 0.3235, 0.3035, 0.0053], ["Te", 0.3217, 0.3049, 0.1337], ["Mo", 0.8196, 0.9693, 0.0692], ["Te", 0.4883, 0.6376, 0.0028], ["Te", 0.4879, 0.6385, 0.1331], ["Mo", 0.657, 0.1393, 0.0688], ["Te", 0.3207, 0.805, 0.003], ["Te", 0.3229, 0.8055, 0.1343], ["Mo", 0.824, 0.4732, 0.0691], ["Te", 0.4889, 0.1384, 0.0037], ["Te", 0.4906, 0.1374, 0.1344], ["Mo", 0.9883, 0.8049, 0.0697], ["Te", 0.6561, 0.4714, 0.0031], ["Te", 0.6572, 0.4734, 0.1338], ["Mo", 0.9886, 0.3061, 0.0686], ["Te", 0.6553, 0.9716, 0.003], ["Te", 0.6534, 0.9712, 0.1339], ["Ca", 0.2465, 0.8772, 0.6212], ["Ca", 0.3908, 0.6827, 0.2735], ["O", 0.4327, 0.945, 0.5426], ["O", 0.7345, 0.5118, 0.2733], ["O", 0.1862, 0.3677, 0.5552], ["O", 0.8564, 0.4142, 0.8009], ["Ca", 0.8691, 0.1096, 0.4364], ["Al", 0.6411, 0.2897, 0.4865], ["Al", 0.4208, 0.2304, 0.6203], ["Ca", 0.5353, 0.1262, 0.8815], ["Al", 0.8223, 0.2508, 0.281], ["Ca", 0.7021, 0.3396, 0.6434], ["Ca", 0.5511, 0.0044, 0.6723], ["O", 0.1945, 0.0984, 0.8912], ["Ca", 0.3453, 0.5535, 0.8015], ["O", 0.9435, 0.0149, 0.3815], ["O", 0.0635, 0.4691, 0.4962], ["O", 0.2156, 0.33, 0.6569], ["O", 0.7666, 0.8637, 0.5829], ["Ca", 0.3018, 0.0699, 0.7178], ["O", 0.6822, 0.9496, 0.3928], ["Ca", 0.5582, 0.9921, 0.4661], ["O", 0.4446, 0.289, 0.903], ["O", 0.3551, 0.2835, 0.7328], ["Al", 0.3076, 0.638, 0.6265], ["Ca", 0.4387, 0.9337, 0.7929], ["O", 0.226, 0.6336, 0.57], ["O", 0.775, 0.8363, 0.3173], ["O", 0.205, 0.8523, 0.7084], ["Al", 0.5661, 0.0765, 0.5668], ["O", 0.6203, 0.5712, 0.5333], ["Al", 0.8417, 0.4367, 0.8645], ["O", 0.7988, 0.8311, 0.7799], ["Ca", 0.3628, 0.0825, 0.3249], ["O", 0.6609, 0.1768, 0.5206], ["O", 0.1846, 0.1091, 0.3112], ["Al", 0.6155, 0.9928, 0.3422], ["O", 0.984, 0.1197, 0.8101], ["O", 0.2746, 0.089, 0.6309], ["O", 0.5728, 0.2705, 0.3207], ["Al", 0.2928, 0.3799, 0.7154], ["Ca", 0.735, 0.2841, 0.3756], ["Al", 0.2945, 0.396, 0.6015], ["Ca", 0.0267, 0.3877, 0.8078], ["Al", 0.0309, 0.8214, 0.507], ["Al", 0.8125, 0.1069, 0.6875], ["O", 0.0363, 0.7425, 0.6337], ["O", 0.6263, 0.0721, 0.8236], ["O", 0.9027, 0.1015, 0.6359], ["O", 0.1612, 0.8667, 0.5464], ["O", 0.1952, 0.5608, 0.6706], ["O", 0.4779, 0.0697, 0.7312], ["O", 0.1749, 0.5838, 0.8145], ["O", 0.5711, 0.8867, 0.2943], ["Ca", 0.7423, 0.6299, 0.3525], ["Al", 0.3867, 0.4951, 0.3676], ["Ca", 0.5742, 0.4491, 0.731], ["Ca", 0.3152, 0.068, 0.5298], ["O", 0.4275, 0.5085, 0.4291], ["O", 0.5264, 0.3537, 0.6565], ["Ca", 0.6649, 0.2239, 0.7611], ["O", 0.6854, 0.6664, 0.6855], ["O", 0.4222, 0.5277, 0.7281], ["O", 0.5858, 0.7158, 0.2386], ["O", 0.494, 0.2711, 0.5005], ["Ca", 0.0978, 0.424, 0.3197], ["O", 0.8143, 0.9095, 0.8792], ["Al", 0.8507, 0.5146, 0.7555], ["O", 0.693, 0.4514, 0.3926], ["O", 0.7368, 0.192, 0.6746], ["O", 0.9135, 0.5969, 0.8751], ["O", 0.8852, 0.1089, 0.5286], ["O", 0.001, 0.6129, 0.7307], ["O", 0.7708, 0.4389, 0.5029], ["Ca", 0.0523, 0.8609, 0.3966], ["Ca", 0.0351, 0.3686, 0.6661], ["O", 0.7383, 0.7596, 0.4157], ["Al", 0.7494, 0.5494, 0.5375], ["O", 0.4226, 0.7523, 0.7679], ["Ca", 0.1864, 0.1999, 0.3942], ["O", 0.9301, 0.2131, 0.7283], ["O", 0.171, 0.2922, 0.9123], ["Al", 0.5468, 0.3635, 0.3637], ["O", 0.3778, 0.3225, 0.5817], ["Ca", 0.0987, 0.1148, 0.6457], ["Al", 0.3584, 0.93, 0.4042], ["Al", 0.8084, 0.0248, 0.5828], ["O", 0.6845, 0.3439, 0.882], ["Ca", 0.8699, 0.2903, 0.5265], ["O", 0.3287, 0.9486, 0.8619], ["O", 0.0654, 0.7436, 0.4602], ["O", 0.3561, 0.0191, 0.4537], ["O", 0.5837, 0.2068, 0.4322], ["Al", 0.6814, 0.8495, 0.2706], ["O", 0.0797, 0.5018, 0.3958], ["O", 0.0723, 0.2637, 0.4422], ["Al", 0.7916, 0.7272, 0.7353], ["O", 0.3948, 0.638, 0.3521], ["O", 0.6938, 0.9653, 0.7135], ["Ca", 0.7679, 0.8029, 0.5001], ["O", 0.5288, 0.321, 0.8046], ["Ca", 0.9185, 0.5531, 0.4264], ["Ca", 0.9859, 0.5988, 0.5806], ["Ca", 0.2211, 0.6758, 0.7367], ["Ca", 0.976, 0.0431, 0.2987], ["Ca", 0.2288, 0.6849, 0.3673], ["Al", 0.5713, 0.3847, 0.8646], ["O", 0.7691, 0.5282, 0.6004], ["O", 0.501, 0.4661, 0.3327], ["Ca", 0.0176, 0.9495, 0.7754], ["Ca", 0.5181, 0.7259, 0.425], ["O", 0.7816, 0.6056, 0.7733], ["O", 0.6592, 0.0188, 0.5929], ["O", 0.724, 0.2694, 0.2399], ["O", 0.345, 0.4762, 0.2445], ["Ca", 0.2532, 0.7735, 0.5011], ["Al", 0.0379, 0.3874, 0.44], ["O", 0.5127, 0.1573, 0.6037], ["O", 0.9423, 0.8107, 0.7076], ["O", 0.8882, 0.7011, 0.5336], ["Ca", 0.007, 0.0887, 0.8874], ["O", 0.3228, 0.345, 0.8335], ["O", 0.3699, 0.8078, 0.4326], ["Al", 0.652, 0.3464, 0.2666], ["O", 0.8675, 0.2936, 0.4403], ["O", 0.2708, 0.1833, 0.4706], ["Ca", 0.4294, 0.4136, 0.4976], ["Ca", 0.8513, 0.7547, 0.6239], ["O", 0.6219, 0.5493, 0.8696], ["O", 0.9898, 0.4154, 0.5906], ["Al", 0.364, 0.2575, 0.7946], ["Al", 0.2936, 0.2634, 0.8896], ["Al", 0.0441, 0.7507, 0.6972], ["O", 0.1675, 0.3591, 0.7552], ["O", 0.9625, 0.2379, 0.2654], ["Ca", 0.8311, 0.7195, 0.8486], ["Ca", 0.7549, 0.9842, 0.8006], ["O", 0.7346, 0.4073, 0.7175], ["O", 0.0945, 0.1029, 0.7218], ["O", 0.0016, 0.9396, 0.4879], ["Ca", 0.0928, 0.16, 0.5061], ["Ca", 0.5402, 0.742, 0.7087], ["Ca", 0.9584, 0.5846, 0.2922], ["Al", 0.7853, 0.8881, 0.3779], ["Ca", 0.5705, 0.5373, 0.2477], ["O", 0.4002, 0.2386, 0.386], ["O", 0.4989, 0.3142, 0.2378], ["O", 0.2421, 0.3678, 0.3468], ["Ca", 0.1161, 0.7086, 0.8574], ["O", 0.4214, 0.7924, 0.6426], ["O", 0.8943, 0.3891, 0.3155], ["Al", 0.4178, 0.1848, 0.4441], ["O", 0.7452, 0.1364, 0.3257], ["Ca", 0.5453, 0.8101, 0.5696], ["O", 0.2357, 0.8925, 0.3646], ["Al", 0.2179, 0.9969, 0.8517], ["Al", 0.1268, 0.4719, 0.5527], ["O", 0.0663, 0.8649, 0.8396], ["O", 0.4906, 0.0069, 0.366], ["Ca", 0.3148, 0.3034, 0.2858], ["Al", 0.0508, 0.1955, 0.7548], ["O", 0.3962, 0.5615, 0.6088], ["Ca", 0.5733, 0.5298, 0.6165], ["O", 0.6013, 0.8429, 0.4935], ["O", 0.2673, 0.0921, 0.7985], ["O", 0.1707, 0.6167, 0.2913], ["O", 0.9382, 0.3704, 0.8834], ["O", 0.8158, 0.9722, 0.2397], ["O", 0.9422, 0.6774, 0.3603], ["H", 0.482, 0.2773, 0.2058], ["H", 0.9809, 0.2398, 0.2312], ["H", 0.31, 0.4688, 0.2125], ["H", 0.802, 0.0175, 0.2143], ["H", 0.5901, 0.5637, 0.8995], ["H", 0.9552, 0.3672, 0.9173], ["H", 0.1838, 0.3757, 0.9153], ["H", 0.7583, 0.8882, 0.9066]]}, "structure_after_r2scan": {"lattice_angstrom": [[12.271, 0.0, 0.0], [-6.135, 10.627, 0.0], [0.0, 0.0, 27.426]], "sites_fractional": [["Mo", 0.15, 0.5955, 0.0721], ["Te", 0.8159, 0.2581, 0.0046], ["Te", 0.8178, 0.2572, 0.1363], ["Mo", 0.3164, 0.9257, 0.0712], ["Te", 0.9844, 0.5935, 0.0054], ["Te", 0.9821, 0.592, 0.1377], ["Mo", 0.1487, 0.0883, 0.0708], ["Te", 0.8178, 0.759, 0.0048], ["Te", 0.8149, 0.7584, 0.1371], ["Mo", 0.3147, 0.4246, 0.0697], ["Te", 0.9817, 0.0895, 0.0062], ["Te", 0.9827, 0.0919, 0.1357], ["Mo", 0.4827, 0.7584, 0.0704], ["Te", 0.149, 0.4304, 0.006], ["Te", 0.1485, 0.4251, 0.1357], ["Mo", 0.4857, 0.2602, 0.0711], ["Te", 0.1494, 0.9232, 0.0048], ["Te", 0.1497, 0.9245, 0.1372], ["Mo", 0.6514, 0.5925, 0.0698], ["Te", 0.3166, 0.2562, 0.0069], ["Te", 0.3142, 0.258, 0.1353], ["Mo", 0.8137, 0.9231, 0.0711], ["Te", 0.4828, 0.5911, 0.0042], ["Te", 0.483, 0.5904, 0.1346], ["Mo", 0.6506, 0.0914, 0.0706], ["Te", 0.3154, 0.7595, 0.0055], ["Te", 0.3188, 0.7604, 0.1373], ["Mo", 0.8187, 0.4252, 0.0707], ["Te", 0.4835, 0.0928, 0.0057], ["Te", 0.4852, 0.0929, 0.1368], ["Mo", 0.983, 0.7587, 0.0714], ["Te", 0.6516, 0.4253, 0.0045], ["Te", 0.6548, 0.4285, 0.1352], ["Mo", 0.983, 0.2589, 0.0697], ["Te", 0.649, 0.9243, 0.0049], ["Te", 0.6475, 0.9237, 0.1366], ["Ca", 0.2469, 0.8858, 0.6205], ["Ca", 0.3867, 0.6954, 0.2736], ["O", 0.4358, 0.9559, 0.5428], ["O", 0.7343, 0.527, 0.2742], ["O", 0.1873, 0.3774, 0.5546], ["O", 0.8567, 0.4194, 0.7998], ["Ca", 0.8686, 0.1112, 0.4384], ["Al", 0.6451, 0.3031, 0.4854], ["Al", 0.4215, 0.2392, 0.6206], ["Ca", 0.5367, 0.1362, 0.8778], ["Al", 0.8218, 0.266, 0.279], ["Ca", 0.7034, 0.3494, 0.6424], ["Ca", 0.554, 0.0124, 0.6714], ["O", 0.2022, 0.1008, 0.8929], ["Ca", 0.3455, 0.56, 0.8], ["O", 0.9411, 0.021, 0.3789], ["O", 0.0619, 0.475, 0.4952], ["O", 0.2175, 0.3368, 0.6564], ["O", 0.768, 0.8738, 0.5829], ["Ca", 0.3042, 0.0771, 0.7177], ["O", 0.6818, 0.9612, 0.39], ["Ca", 0.5601, 0.0087, 0.465], ["O", 0.4499, 0.2991, 0.9051], ["O", 0.3572, 0.2907, 0.7332], ["Al", 0.3108, 0.6464, 0.6253], ["Ca", 0.4429, 0.94, 0.7915], ["O", 0.2302, 0.6443, 0.5686], ["O", 0.7662, 0.8376, 0.3154], ["O", 0.2059, 0.8594, 0.7083], ["Al", 0.5691, 0.0883, 0.5665], ["O", 0.6224, 0.5843, 0.5324], ["Al", 0.8445, 0.4437, 0.8633], ["O", 0.8006, 0.8379, 0.7797], ["Ca", 0.3614, 0.0923, 0.3241], ["O", 0.6628, 0.1902, 0.5206], ["O", 0.1846, 0.1204, 0.3104], ["Al", 0.6139, 0.004, 0.34], ["O", 0.9877, 0.1242, 0.8096], ["O", 0.2766, 0.0969, 0.6318], ["O", 0.5738, 0.2826, 0.3199], ["Al", 0.2957, 0.3868, 0.7148], ["Ca", 0.7357, 0.2925, 0.3753], ["Al", 0.295, 0.4027, 0.6009], ["Ca", 0.0262, 0.3931, 0.8055], ["Al", 0.0329, 0.8347, 0.5069], ["Al", 0.8157, 0.1166, 0.6878], ["O", 0.0379, 0.7488, 0.6331], ["O", 0.63, 0.0793, 0.8225], ["O", 0.9058, 0.1131, 0.636], ["O", 0.1635, 0.8833, 0.5462], ["O", 0.1976, 0.5677, 0.6691], ["O", 0.4812, 0.0774, 0.7306], ["O", 0.1756, 0.589, 0.8126], ["O", 0.5679, 0.8965, 0.2924], ["Ca", 0.7423, 0.6396, 0.3543], ["Al", 0.3851, 0.5069, 0.3687], ["Ca", 0.5753, 0.4558, 0.731], ["Ca", 0.3208, 0.0835, 0.5306], ["O", 0.4263, 0.5233, 0.4301], ["O", 0.527, 0.3641, 0.656], ["Ca", 0.6723, 0.2303, 0.7586], ["O", 0.6866, 0.6743, 0.6852], ["O", 0.425, 0.5347, 0.7274], ["O", 0.5821, 0.7281, 0.2343], ["O", 0.4989, 0.287, 0.4992], ["Ca", 0.0983, 0.4353, 0.3192], ["O", 0.8175, 0.9134, 0.8801], ["Al", 0.8514, 0.5214, 0.755], ["O", 0.6918, 0.4598, 0.3935], ["O", 0.74, 0.2021, 0.6751], ["O", 0.9167, 0.6042, 0.8732], ["O", 0.8886, 0.1192, 0.5288], ["O", 0.0023, 0.6196, 0.7307], ["O", 0.7752, 0.4527, 0.5018], ["Ca", 0.0501, 0.8722, 0.3978], ["Ca", 0.0362, 0.3754, 0.6642], ["O", 0.7375, 0.7719, 0.4151], ["Al", 0.7507, 0.5612, 0.5366], ["O", 0.4236, 0.7581, 0.7666], ["Ca", 0.1863, 0.2083, 0.3942], ["O", 0.9327, 0.2223, 0.7292], ["O", 0.1738, 0.2906, 0.9164], ["Al", 0.5471, 0.3737, 0.3636], ["O", 0.3746, 0.3255, 0.5806], ["Ca", 0.1004, 0.1217, 0.6448], ["Al", 0.359, 0.9424, 0.4036], ["Al", 0.8112, 0.0353, 0.5829], ["O", 0.6882, 0.3514, 0.8817], ["Ca", 0.8716, 0.2983, 0.5264], ["O", 0.3322, 0.9534, 0.8597], ["O", 0.0682, 0.755, 0.4609], ["O", 0.3601, 0.0307, 0.4541], ["O", 0.5852, 0.2157, 0.4319], ["Al", 0.6781, 0.8592, 0.2683], ["O", 0.0779, 0.5076, 0.3951], ["O", 0.0711, 0.269, 0.4418], ["Al", 0.7928, 0.7341, 0.7349], ["O", 0.393, 0.6489, 0.3517], ["O", 0.6969, 0.975, 0.7138], ["Ca", 0.7679, 0.8119, 0.4998], ["O", 0.5281, 0.3254, 0.8061], ["Ca", 0.9216, 0.5634, 0.4279], ["Ca", 0.9847, 0.607, 0.5786], ["Ca", 0.2229, 0.6825, 0.735], ["Ca", 0.9771, 0.0532, 0.2976], ["Ca", 0.2268, 0.6943, 0.3688], ["Al", 0.5747, 0.3926, 0.8655], ["O", 0.7692, 0.5385, 0.5994], ["O", 0.5003, 0.4776, 0.3342], ["Ca", 0.0199, 0.9555, 0.7741], ["Ca", 0.5189, 0.741, 0.4244], ["O", 0.782, 0.612, 0.773], ["O", 0.6625, 0.031, 0.5927], ["O", 0.7259, 0.2889, 0.2377], ["O", 0.3389, 0.4874, 0.2476], ["Ca", 0.2578, 0.791, 0.5011], ["Al", 0.036, 0.3923, 0.4392], ["O", 0.5144, 0.1677, 0.6036], ["O", 0.9433, 0.8163, 0.7071], ["O", 0.8902, 0.7136, 0.5336], ["Ca", 0.0128, 0.087, 0.8861], ["O", 0.3215, 0.3482, 0.8352], ["O", 0.3707, 0.8199, 0.4317], ["Al", 0.652, 0.362, 0.2663], ["O", 0.8658, 0.2972, 0.4398], ["O", 0.2731, 0.1938, 0.4704], ["Ca", 0.4317, 0.427, 0.4974], ["Ca", 0.853, 0.763, 0.6236], ["O", 0.6258, 0.5571, 0.8702], ["O", 0.9922, 0.4263, 0.5898], ["Al", 0.364, 0.264, 0.7951], ["Al", 0.297, 0.2663, 0.891], ["Al", 0.0453, 0.7568, 0.6966], ["O", 0.1714, 0.3652, 0.7552], ["O", 0.9591, 0.2495, 0.2622], ["Ca", 0.832, 0.726, 0.8481], ["Ca", 0.7596, 0.9924, 0.8002], ["O", 0.7352, 0.4148, 0.7168], ["O", 0.0957, 0.1094, 0.7208], ["O", 0.0013, 0.9505, 0.486], ["Ca", 0.0973, 0.1731, 0.5065], ["Ca", 0.5427, 0.7492, 0.7075], ["Ca", 0.9583, 0.5974, 0.2938], ["Al", 0.7819, 0.8965, 0.3753], ["Ca", 0.5682, 0.5527, 0.252], ["O", 0.4005, 0.2481, 0.3855], ["O", 0.4978, 0.3324, 0.2391], ["O", 0.2413, 0.3784, 0.3483], ["Ca", 0.1169, 0.7148, 0.8534], ["O", 0.4253, 0.8002, 0.642], ["O", 0.8942, 0.4012, 0.3149], ["Al", 0.4196, 0.1965, 0.444], ["O", 0.7418, 0.1472, 0.3217], ["Ca", 0.5474, 0.8237, 0.5679], ["O", 0.2345, 0.9059, 0.3652], ["Al", 0.221, 0.0016, 0.8511], ["Al", 0.1288, 0.4824, 0.5515], ["O", 0.0675, 0.8729, 0.8395], ["O", 0.4898, 0.0186, 0.3645], ["Ca", 0.3149, 0.3158, 0.2873], ["Al", 0.0537, 0.2021, 0.7545], ["O", 0.3974, 0.5679, 0.6079], ["Ca", 0.5754, 0.5405, 0.6163], ["O", 0.6081, 0.8615, 0.4921], ["O", 0.2674, 0.0985, 0.7984], ["O", 0.1702, 0.6302, 0.2919], ["O", 0.9419, 0.3784, 0.8823], ["O", 0.815, 0.983, 0.239], ["O", 0.9421, 0.687, 0.3622], ["H", 0.4757, 0.2956, 0.2072], ["H", 0.9914, 0.2718, 0.2295], ["H", 0.3062, 0.4808, 0.2152], ["H", 0.8073, 0.049, 0.2236], ["H", 0.5869, 0.5718, 0.8979], ["H", 0.9603, 0.378, 0.9162], ["H", 0.1771, 0.3687, 0.909], ["H", 0.7603, 0.8922, 0.9071]]}, "definitions": "The barrier for holes is the channel's valence edge less the insulator's, and that for electrons is the insulator's conduction edge less the channel's. By our own rule, the glass's valence edge passes over one filled level for every 20 anions, which in oxides usually puts it 0.2 to 0.7 eV under the highest, and with nitrogen can put it further. Its conduction edge passes over up to as many empty levels that are spread over fewer than ten atoms.", "run_times": ["r²SCAN and HSE06 on the channel in our DFT code, 2 runs (3 to 12 atoms): 17 to 235 s each on 16 vCPUs (AMD EPYC, Intel Xeon).", "melt, quench and vibrations of the glass with PET-MAD, 6 runs (121 atoms): 2,445 to 3,901 s each on 4 vCPUs (AMD EPYC).", "r²SCAN relaxation of the glass in our DFT code, 6 runs (121 atoms): 90 to 848 s each on 16 vCPUs (AMD EPYC).", "levels of the glass in our DFT code, once with HSE06 and twice with dielectric-dependent PBE0, 6 runs (121 atoms): 281 to 535 s each on 16 vCPUs (AMD EPYC, Intel Xeon).", "melt and quench of the film with PET-MAD, 16 runs (177 atoms): 2,945 to 3,987 s each on 4 vCPUs (AMD EPYC).", "relaxation of the sheet on the film with PET-MAD and D3, 16 runs (213 atoms): 524 to 851 s each on 4 vCPUs (AMD EPYC, Intel Xeon).", "r²SCAN+rVV10 relaxation of the stack in our DFT code, 15 runs (213 atoms): 108 to 261 s each on 16 vCPUs (AMD EPYC, Intel Xeon).", "r²SCAN+rVV10 relaxation of the stack in our DFT code, with no result as it stopped with an error, 2 runs: 230 to 314 s each on 16 vCPUs (AMD EPYC)."]}